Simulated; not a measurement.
{"formula": "MnPd8Ga2", "space_group": "C2/m", "property": "Bader charges", "method": {"name": "r²SCAN, with Bader's analysis of the density", "program": "our DFT code", "known_error": "In our tests on over 100 crystals, our DFT code's and VASP's mean charges of an element differed by 0.01 e in the median, and by about 0.3 e at most, in perchlorates, where our DFT code's match a calculation with all the electrons."}, "notes": ["Sites are numbered by element in the order of the structure's list, and are given only where an element's atoms differ by 0.05 e or more.", "A Bader charge is not an oxidation state: in a salt it's usually smaller, and in an alloy it also counts how the atoms share the space.", "Our own script averages the atoms' charges, and gives any maximum of the density on a bond between two like atoms of a non-metal or metalloid to those atoms.", "Electrons between the atoms, as in an electride, count as an atom's unless the density has a maximum there.", "The remaining notes are on the crystal's structure and ground state.", "r²SCAN can give a metal moments that are too large, or that the real one lacks, and can choose the wrong order."], "values": {"mean_charges_e": {"Mn": 0.96, "Pd": -0.3, "Ga": 0.71}, "charges_of_unlike_sites_e": {"Pd1": -0.3, "Pd2": -0.29, "Pd3": -0.33, "Pd4": -0.26}, "mean_basin_volumes_Å3": {"Mn": 11.2, "Pd": 16.1, "Ga": 11.3}}, "structure": {"cell": {"a": 13.572, "b": 4.075, "c": 6.276, "beta": 110.3}, "sites": [["Mn", "2a", 0, 0, 0], ["Pd", "4i", 0.104, 0, 0.4667], ["Pd", "4i", 0.177, 0, 0.9304], ["Pd", "4i", 0.3467, 0, 0.7819], ["Pd", "4i", 0.4598, 0, 0.2682], ["Ga", "4i", 0.284, 0, 0.3409]], "relaxed_in": "r²SCAN", "starting_structure": "a calculated one from the Alexandria database"}, "ground_state": {"method": "r²SCAN", "program": "our DFT code", "energy_above_hull_meV_per_atom": 34, "magnetic_order": "antiferromagnetic"}, "run_times": {"this_property": ["Our DFT code, r²SCAN single point with Bader charges (22 atoms, 288 k-points, spin-polarised): 2.3 min on 16 vCPUs (Intel Xeon)."]}}